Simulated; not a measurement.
{"formula": "Rb2Cu2HfTe4", "space_group": "C222", "property": "refractive index and optical absorption", "method": {"name": "r²SCAN+rVV10 by independent particles, moved to HSE06's gap, without excitons, local fields, phonons or spin–orbit coupling", "program": "dft", "known_error": "In our tests on 54 crystals with direct gaps over 1.2 eV, it missed the refractive index measured below the gap by 3% on average, while Abbe numbers were about a quarter too high, and absorption near the edge was often only half the measured."}, "notes": ["If p, d or f levels of Te form a band edge, spin–orbit coupling mixes them, which can brighten a weak or forbidden transition, though not one that parity forbids, and can shrink the spread between polarisations.", "The onsets share the error of HSE06's gap. In our tests on nine compounds of Cu with an early transition metal, HSE06 was usually too wide, by 0.3 eV on average, and in two such oxides of Ag it was within 0.25.", "Coordinates of k are in the reciprocal axes of the conventional cell.", "The remaining notes are on the crystal's structure and ground state.", "r²SCAN+rVV10 puts Cu's and Ag's filled d levels too high, so such a compound's gap is typically 0.6 to 1.1 eV too narrow, and can close."], "structure": {"cell": {"a": 6.155, "b": 14.748, "c": 6.151}, "sites": [["Rb", "4k", 0.25, 0.25, 0.2471], ["Cu", "2a", 0, 0, 0], ["Cu", "2c", 0.5, 0, 0.5], ["Hf", "2b", 0, 0.5, 0], ["Te", "8l", 0.2418, 0.1026, 0.7418]], "relaxed_in": "r²SCAN+rVV10", "starting_structure": "a calculated one, made by putting other elements into a structure from the Materials Project or the Crystallography Open Database and relaxing it with the learned potential PET-OMat"}, "values": {"refractive_index_at_long_wavelengths": 2.56, "electronic_permittivity": 6.53, "refractive_index_at_589_nm": 2.87, "refractive_index_at_589_nm_by_polarisation": {"along a": 2.93, "along b": 2.78, "along c": 2.91}, "birefringence_at_long_wavelengths": 0.1, "birefringence_at_589_nm": 0.151, "abbe_number": null, "onset_of_direct_absorption_at_1_per_μm_eV": 2.39, "onset_above_band_gap_eV": 0.44, "onset_of_direct_absorption_at_10_per_μm_eV": 2.78, "direct_absorption_at_589_nm_per_μm": 0, "efficiency_of_an_ideal_solar_cell_0.5_μm_thick_by_direct_absorption_percent": 11.8}, "ground_state": {"method": "r²SCAN+rVV10", "program": "dft", "energy_above_hull_meV_per_atom": 0, "magnetic_order": "none"}, "notes_on_the_results": {"notes": ["Every transition is moved up by 0.48 eV, which makes the least direct gap 2.31 eV, as in HSE06. The band gap in HSE06 is 1.95 eV, and without phonons nothing is absorbed between the two.", "The transition across r²SCAN+rVV10's least direct gap, at the zone-boundary point k = (0, 0, 0.5), is weak: its Kane energy 2|p|²/m is 0.39 eV, as a mean over polarisations (1.2 along a, 0.00 along b and 0.00 along c). The first transition at that point whose mean Kane energy is 1 eV or more lies 1.36 eV higher.", "Some polarisation reaches 1 per μm at 2.34 eV, and at 2.58 eV all of them do, a spread of 0.24 eV. By axis, it is first reached at 2.34 eV along a, 2.58 eV along b and 2.40 eV along c.", "Up to 9 eV, the mean ε₂, smoothed by 0.1 eV, has peaks of 9.9 at 3.4 eV, 7.6 at 4.2 eV, 8.3 at 5.7 eV and 7.5 at 7.5 eV.", "The mean index rises by 0.4066 from 656 to 486 nm, for an Abbe number of 4.6, which doesn't count, since the crystal absorbs at or near those wavelengths.", "Sunlight (AM1.5G) offers 15.8 mA/cm² above the band gap of 1.95 eV, of which a film 500 nm thick on a mirror, with no reflection at its front, absorbs 7.9 by direct transitions. With only the radiative loss of a perfect absorber with that gap, a film's efficiency would be 11.8%. With so indirect a gap a real film also absorbs with a phonon's help, as silicon does, and could be far more efficient."]}, "run_times": {"this_property": ["HSE06 single point with band energies (9 atoms, 36 k-points, bands at 3 k-points): 21 s on 16 vCPUs (Intel Xeon).", "r²SCAN+rVV10 single point with independent-particle optics (9 atoms, 64 k-points, 32-point k-mesh for the optics, 127 bands, k·p interpolation between the k-points): 72 s on 4 vCPUs (Intel Xeon).", "r²SCAN+rVV10 single point with independent-particle optics (9 atoms, 64 k-points, 1 k-point for the optics, 23 empty bands): 62 s on 4 vCPUs (Intel Xeon).", "Together these used 15 vCPU-minutes."]}}